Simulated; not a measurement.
{"property": "binding of a point defect to a dislocation", "host": "GaN", "host_structure": "wurtzite", "dislocation": "threading screw (c-type) dislocation", "burgers_vector": "[0001], 5.18 Å long", "line": "[0001]", "form": "a bonding that the learned potential proposed", "defect": "Se in place of N", "series": ["Substitutes for N, and its vacancy, at the threading screw (c-type) dislocation in GaN, by defect", "Se in place of N at the dislocations of GaN, by dislocation"], "definition": "The defect's energy in the perfect crystal less that at its best place found at the core, each over the same cell without it, so that a positive value means attraction. The defect is defined by the atoms added and removed, and may take any shape. The main value has the Fermi level at the middle of each method's own gap, and on each side the charge that HSE06 makes stable there, among those found. The cores' own bands keep their filling.", "cell": "A periodic cell of 672 atoms, 10.4 Å long along the line, has two straight dislocations of opposite sign. Each lies 18 Å from the nearest other, and the cell was strained to cancel its mean stress, except along the line. One dislocation takes the defect.", "method": "Plane-wave PAW DFT in our DFT code, at 0 K, with no vibrations or spin–orbit coupling. Every run has a cutoff of 330 eV (the middle of its fade, and below the program's default for many elements) and Gaussian smearing of 0.01 eV. r²SCAN relaxed the structures, at its own lattice. The values in HSE06 and a dielectric-dependent r²SCAN hybrid (18.4% exact exchange, which is 1/ε∞ in r²SCAN) are single points on those. Each supercell's energy follows our DFT code's search for lower electronic states, magnetic ones included. The reference is a perfect supercell of 672 atoms with the same length along the line. Forces are under 0.02 eV/Å, at the k-point (¼, ¼, ¼). Charged cells have Kumagai and Oba's correction, with r²SCAN's static permittivity (a mean of 9.9), and the two cells are aligned by the potential at the atoms farthest from the cores. A charge counts only where our own test finds its carriers bound to the defect, and not spread through the cell or along a core. A carrier that only a hybrid's own relaxation would trap is missed.", "search": "At the core the learned potential PET-MAD made 62 relaxations, from unlike sites and from random leaps. At each charge of the main search another learned potential relaxed 42 starts. DFT relaxed 27 structures: the lowest of those and some sites picked for their strain or bonding, and at other charges its own lowest and some with a bond opened. The perfect crystal was searched likewise, with 3 in DFT.", "known_errors": "This kind of calculation missed its small check against measurements. In Si, r²SCAN binds neutral O 44% and neutral B 90% more strongly than measured, and neutral Au 53% more weakly, though measurements average over sites. A weaker check of sites, mostly against images of nitride alloys, passed with 9 of 10: in eight cases in GaN, AlN and diamond (four from one experiment) r²SCAN puts the solute on the observed side of the core, as its size alone would, and in GaN it picks the dislocation that gathers more Al, but not the one that gathers more Mg. Binding energies in other hosts, and the charge levels, are unchecked. In 15 repeats, a cell with 1.8 times the atoms changed r²SCAN's binding by 0.025 eV (3%) on average, and by up to 0.08 eV (20%) for a charged dopant in GaAs. In 5, a longer line changed it by 0.016 eV (1%) on average. In 29 random cases, two searches from different seeds, one twice as wide and neither with exchanges of atoms, gave main values within 0.05 eV in 25. For a vacancy and an interstitial in SiC they differed by 0.6 and 0.7 eV (19 and 66%). In 6 cases the energy at some charge differed by over 0.1 eV, so the other charges and the levels are less sure. On 67 bindings in 14 semiconductors, r²SCAN in VASP differed by 0.024 eV (2%) on average, and at most by 0.18 eV (43%), for Cu in InP. That leaves out five in which VASP ended in another spin state, and those in which it gave no value. In 58 tests of r²SCAN, PBEsol and RPBE on small cells, these settings gave forces within 0.5% of those at 600 eV with the default cores.", "charge": {"at_the_core": 1, "in_the_perfect_crystal": 1}, "binding_energy_eV": {"r²SCAN": 2.17, "HSE06": 2.2, "dielectric-dependent r²SCAN hybrid": 2.23}, "by_charge": {"+2": {"r²SCAN at the core": "leaves holes in a band", "r²SCAN in the perfect crystal": "not calculated"}, "+1": {"r²SCAN at the core": "1 N at 1.86 Å, 0.0 μB", "r²SCAN in the perfect crystal": "4 Ga at 2.32–2.34 Å, 0.0 μB", "binding_eV": {"r²SCAN": 2.17, "HSE06": 2.2}}, "0": {"r²SCAN at the core": "3 Ga + 1 N at 2.31–2.53 Å, 1.0 μB", "r²SCAN in the perfect crystal": "leaves electrons in a band"}, "−1": {"r²SCAN at the core": "3 Ga + 1 N at 2.28–2.79 Å, 0.0 μB", "r²SCAN in the perfect crystal": "leaves electrons in a band"}, "−2": {"r²SCAN at the core": "3 Ga + 1 N at 2.28–2.83 Å, 1.0 μB, but not stable while the clean core is neutral, so the core itself may hold these carriers", "r²SCAN in the perfect crystal": "not calculated"}, "−3": {"r²SCAN at the core": "3 Ga at 2.28–2.52 Å, 0.0 μB, but not stable while the clean core is neutral, so the core itself may hold these carriers", "r²SCAN in the perfect crystal": "not calculated"}}, "charge_levels": {"about": "Transitions between the charges that count, in eV above the perfect crystal's valence edge, so with no shallow, hydrogen-like ones. HSE06 has only the charges that r²SCAN makes stable, or nearly so, in or near its gap, at the core or in the crystal. The core's are given only within the window in which the clean core stays neutral, as judged by the clean array's bands and by opening a bond to trap two carriers, with like trials of one.", "r²SCAN": {"crystal's_gap": 2.37, "in_the_perfect_crystal": "none found", "window": [1.02, 2.25], "at_the_core": {"+1/−1": 2.0}, "binding_eV_with_the_Fermi_level_at_the_window's_ends": [2.17, 2.68]}, "HSE06": {"crystal's_gap": 3.21, "in_the_perfect_crystal": "none found", "window": [1.36, 3.07], "at_the_core": {"+1/−1": 2.53}, "binding_eV_with_the_Fermi_level_at_the_window's_ends": [2.2, 3.28]}}, "by_place": {"about": "r²SCAN's binding at each unlike place that it relaxed, with the charge +1 there and in the perfect crystal.", "columns": ["x from the core's middle (Å)", "y", "the clean site's volume (% over the crystal's)", "nearest atoms", "binding (eV)"], "rows": [[0.2, -0.3, -3.9, "1 N at 1.86 Å", 2.17], [1.8, 0.8, 7.3, "1 N at 1.92 Å", 1.65], [1.7, 0.2, 7.3, "4 Ga at 2.29–2.57 Å", 1.5], [-1.2, 0.0, -11.1, "1 N at 1.82 Å", 1.48], [1.9, 0.5, 7.3, "3 Ga + 1 N at 2.27–2.70 Å", 1.22], [-9.3, 8.5, 0.0, "4 Ga at 2.32–2.34 Å", 0.02, "between the dislocations"]]}, "structures_in_r²SCAN": {"about": "Of the main states. Atoms are given in Å from the guest, with z along the line, and at the core y normal to {1-100}. The crystal's nearest neighbours are 1.95 Å apart. A Löwdin charge depends on its basis, and suits only a comparison of the two places.", "clean_core": {"period_ang": 5.18, "in_5.18_ang_of_line": {"rings_of_3_4_5_or_7_atoms": {"4": 2, "7": 12}, "atoms_without_their_four_usual_neighbours": {"Ga bonded to 1 Ga and 3 N": 2, "N bonded to 3 Ga and 1 N": 2}}, "shortest_and_longest_bonds_ang": {"Ga–N": [1.88, 2.18], "Ga–Ga": [2.25, 2.25], "N–N": [1.48, 1.48]}, "least_and_greatest_bond_angle_deg": [73, 135]}, "at_the_core": {"ang_from_the_core's_middle": 0.3, "clean_site's_Voronoi_volume_percent_over_the_crystal's": -3.9, "clean_site's_neighbours": {"Ga": 3, "N": 1}, "electron's_potential_energy_at_the_clean_site_over_the_far_atoms'_eV": -0.67, "ang_off_its_site": 0.36, "host_atoms_that_moved_over_0.3_bonds": 0, "Lowdin_charge_e": 0.45, "moment_added_to_the_cell_muB": 0.0, "charge_correction_eV": 0.05, "atoms": ["Se 0.00 0.00 0.00", "N -1.75 0.61 -0.15", "Ga 0.10 -2.41 -0.21", "Ga 2.11 0.80 1.21", "Ga 0.24 -0.58 2.52", "Ga -1.73 0.69 -2.17", "Ga 0.07 -0.53 -2.85", "N 1.71 0.50 -2.33", "N 0.31 -2.36 1.75", "Ga -1.59 2.52 0.07", "Ga 1.63 2.33 -1.05", "N 1.68 2.58 0.94", "N 3.31 -0.26 0.16", "Ga -3.18 -0.31 0.99", "N -0.05 3.30 -1.07"]}, "in_the_perfect_crystal": {"nearest_atoms": "4 Ga at 2.32–2.34 Å", "ang_off_its_site": 0.02, "host_atoms_that_moved_over_0.3_bonds": 0, "Lowdin_charge_e": 0.02, "moment_added_to_the_cell_muB": 0.0, "charge_correction_eV": 0.05, "atoms": ["Se 0.00 0.00 0.00", "Ga -1.89 1.09 0.79", "Ga 1.89 1.09 0.79", "Ga 0.00 -2.19 0.79", "Ga 0.00 0.00 -2.34", "Ga 0.00 0.00 3.23", "N 1.63 0.94 -2.64", "N 0.00 -1.89 -2.64", "N -1.64 0.94 -2.64", "N 3.27 0.01 0.03", "N -1.64 2.83 0.03", "N -3.27 0.01 0.03", "N 1.63 -2.83 0.03", "N 1.64 2.83 0.03", "N -1.63 -2.83 0.03", "N -1.64 0.94 2.68", "N 1.63 0.94 2.68", "N 0.00 -1.89 2.68"]}}, "run_times": ["r²SCAN relaxation of the host alone in the dipole's cell, with a search for lower electronic states, in our DFT code (672 atoms): 733 s on 32 vCPUs (AMD EPYC).", "a search of a defect's sites and shapes, with the learned potential PET-MAD, 2 runs (672 atoms): 368 to 551 s each on 16 vCPUs (AMD EPYC).", "r²SCAN relaxation of the defect in the dipole's cell, with a search for lower electronic states, in our DFT code, 27 runs (672 atoms): 41 to 265 s each on one H100.", "relaxations with a learned potential, and not DFT, 9 runs (672 atoms): 7 to 22 s each on one shared H100.", "r²SCAN relaxation of the host after the guest has left, in the dipole's cell, with a search for lower electronic states, in our DFT code, 8 runs (672 atoms): 43 to 65 s each on one H100.", "HSE06 single point of the defect in the dipole's cell, with a search for lower electronic states, in our DFT code, 4 runs (672 atoms): 98 to 101 s each on one H100.", "HSE06 single point of the host alone in the dipole's cell, with a search for lower electronic states, in our DFT code (672 atoms): 83 s on one H200.", "r²SCAN relaxation of carriers that the clean core traps, in the dipole's cell, with a search for lower electronic states, in our DFT code, 8 runs (672 atoms): 875 to 9,835 s each on 32 vCPUs (AMD EPYC, AMD EPYC 9755, Intel Xeon).", "HSE06 single point of carriers that the clean core traps, in the dipole's cell, with a search for lower electronic states, in our DFT code (672 atoms): 83 s on one H200.", "HSE06 single point of carriers that the clean core traps, in the dipole's cell, with a search for lower electronic states, in our DFT code, which lacked memory, which ended unfinished, 2 runs: 1,740 to 2,451 s each on 60 vCPUs (AMD EPYC).", "HSE06 single point of carriers that the clean core traps, in the dipole's cell, with a search for lower electronic states, in our DFT code, 2 runs (672 atoms): 4,085 to 4,305 s each on 32 vCPUs (Intel Xeon).", "dielectric-dependent r²SCAN hybrid single point of the defect in the dipole's cell, with a search for lower electronic states, in our DFT code (672 atoms): 121 s on one H100.", "dielectric-dependent r²SCAN hybrid single point of the host alone in the dipole's cell, with a search for lower electronic states, in our DFT code (672 atoms): 111 s on one H100.", "r²SCAN relaxation of the host alone in the perfect supercell, with a search for lower electronic states, in our DFT code (672 atoms): 531 s on 32 vCPUs (AMD EPYC).", "r²SCAN relaxation of the defect in the perfect supercell, with a search for lower electronic states, in our DFT code, 3 runs (672 atoms): 41 to 47 s each on one H100.", "HSE06 single point of the defect in the perfect supercell, with a search for lower electronic states, in our DFT code (672 atoms): 97 s on one H100.", "HSE06 single point of the host alone in the perfect supercell, with a search for lower electronic states, in our DFT code (672 atoms): 81 s on one H100.", "dielectric-dependent r²SCAN hybrid single point of the defect in the perfect supercell, with a search for lower electronic states, in our DFT code (672 atoms): 125 s on one H100.", "dielectric-dependent r²SCAN hybrid single point of the host alone in the perfect supercell, with a search for lower electronic states, in our DFT code (672 atoms): 99 s on one H200."]}